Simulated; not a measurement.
{"formula": "Sr2CuFeO6", "space_group": "Fm-3m", "property": "magnetocrystalline anisotropy and orbital moments", "method": {"name": "r²SCAN with spin–orbit coupling, by second variation with a local stand-in for r²SCAN's exchange–correlation kernel in the spins' response", "program": "dft", "known_error": "On 20 ferromagnetic metals in our tests, given their measured structures and orders, it had the measured easy direction for 15 and the anisotropy constant within a factor of two for 10, but another order can reverse its sign."}, "notes": ["These values belong to the calculated collinear order, which may well not be the real one, and another order would have others.", "The finest k-mesh has 1,568 points, with 129 empty bands and a smearing of 0.1 eV.", "The remaining notes are on the crystal's structure and ground state.", "r²SCAN+U can choose the wrong magnetic order, or give one to a crystal that really has none."], "caution": "The crystal's structure or ground state is in some doubt; see the notes after the results.", "values": {"anisotropy_constant_MJ_per_m3": null}, "structure": {"cell": {"a": 7.677}, "sites": [["Sr", "8c", 0.25, 0.25, 0.25], ["Cu", "4a", 0, 0, 0], ["Fe", "4b", 0.5, 0.5, 0.5], ["O", "24e", 0.2546, 0, 0]], "relaxed_in": "r²SCAN+U (U = 3 eV on Cu and 2.5 eV on Fe)", "starting_structure": "a calculated one from the Alexandria database"}, "ground_state": {"method": "r²SCAN+U", "program": "dft", "energy_above_hull_meV_per_atom": 93, "magnetic_order": "antiferromagnetic"}, "notes_on_the_results": {"notes": ["None of the figures below is given as a value, since it is an oxide or a halide that comes out as a metal, which is often false and then spoils the anisotropy.", "Spin–orbit coupling is added to the collinear state by second variation. In r²SCAN the spin moments within atomic spheres are Cu ±0.59; Fe ±2.65; O ±0.04 and ±0.02 μB. This calculation leaves out the U, so its moments and gap differ from the ground state's. The magnetic atoms are taken to be those of Cu and Fe.", "The easiest direction comes out as [0.03 1 0.95]. Spins along [1 0.48 −0.53] cost 0.0001 meV per magnetic atom more, and along [1 −1 1], the hardest, 0.0131. The barrier between the first two is K = 0.0003 MJ/m³, to within about 0.0015 from the k-points and their smearing. The order has less symmetry than the crystal, and this is for the domain whose spins are reversed by the shortest step along [101] and kept by that along [011].", "Orbital moments within atomic spheres, in second variation, with the spins along [0.03 1 0.95] and then along [1 0.48 −0.53], and positive where parallel to the atom's spin: Cu 0.046 and 0.046; Fe 0.004 and 0.004 μB.", "In the calculated order, spins are opposed in half of the Cu–Fe pairs at 3.84 Å and in half of the Cu–Cu pairs at 5.43 Å. The real crystal's pattern can be another.", "The remaining notes are on the crystal's structure and ground state.", "The crystal's relaxation began in space group I4/m with 10 atoms in the primitive cell, and ended within 0.03 Å of the higher symmetry of space group Fm-3m.", "In its magnetic order, a distortion shifts atoms by up to 0.01 Å, which is averaged out in the structure that is given.", "The crystal comes out as a metal with its U, which suits insulators: a U favours moments, and an order of charges or orbitals that would open a gap can be missed."]}, "run_times": {"this_property": ["r²SCAN single point with force-theorem magnetic anisotropy, stopped by an error (20 atoms, 196 k-points, spin-polarised): 7.6 min on 16 vCPUs (Intel Xeon).", "r²SCAN single point with force-theorem magnetic anisotropy, 2 runs (20 atoms, 196 k-points, spin-polarised): 11 min and 38 min (1,568-point k-mesh for the non-self-consistent bands) on 16 vCPUs (Intel Xeon).", "pymatgen, Ewald sums of magnetic dipoles: 1 s on 4 vCPUs (AMD EPYC).", "Together these used 15 vCPU-hours."]}}